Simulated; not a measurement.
{"step": "Al(dmap)I2* → Al(dmap)I* + I*", "abbreviations": {"dmap": "1-dimethylamino-2-propoxide, C5H12NO"}, "face": "η₂-CuAl(001)", "about": "Part of a network of reactions for the thermal atomic layer deposition of CuAl on itself. The slab was cut from the crystal at rev-vdW-DF2's lattice (a = 12.064, b = 4.085, c = 6.914 Å), and is 11.3 Å thick, with its lowest 70% of atoms held and Al and Cu outermost. That cell is monoclinic, with β = 124.9°. In rev-vdW-DF2 it had the lowest surface energy of 43 endings of 6 low-index faces that aren't polar, each in its smallest cell, at chemical potentials midway between those of the film's equilibria with its two neighbouring solids. In rev-vdW-DF2's tests of this slab with Cl, CO and an adatom, a finer k-mesh than the energies' moved an energy of adsorption by up to 0.02 eV (1.6%), a wider cell (where the site was the same) by 0.01 eV (1.1%), and more held layers by 0.05 eV (3.6%), where the percentages are of those energies' mean size. The film is taken to be this form of the crystal, though it may grow in another, or be amorphous.", "method": "Plane-wave PAW DFT in our DFT code. rev-vdW-DF2 made the structures and vibrations, from starts that learned potentials proposed, and r²SCAN+rVV10, optB88-vdW and RPBE are single points on those structures. optB88-vdW is close kin to rev-vdW-DF2, so their agreement shows little, and RPBE has no dispersion, so it binds large fragments too weakly. A star marks what is adsorbed. Each fragment is alone in its cell on a clean face, where a film that grows is crowded and rough. Energies are electronic, with no zero-point energy unless they say so. The slab is Al72Cu66, with its lowest 96 atoms held, in a cell of 1.48 nm² by 30 Å, with a dipole correction. Its k-mesh is 2×2 shifted for structures and 3×3 shifted for energies, which are extrapolated from a Gaussian smearing of 0.2 eV. Each energy had a search for lower electronic states. rev-vdW-DF2's also tested for a magnet, and the other methods have spin only where it found one. Wavenumbers are with the slab held still, so by the reduced mass the stretch of a bond to one of its atoms is too low, by up to about half where that atom is much the lighter. Reactants and products are each at their lowest found, and apart, from runs that aren't among those timed here. Free molecules and solids were relaxed in rev-vdW-DF2 too, in cells and meshes of their own, and each method has one cutoff for them and the slab. Atoms count as bonded within 1.22 times the sum of their covalent radii plus 0.1 Å, and hollows of different stacking aren't told apart.", "search": "The learned potential PET-MAD began 18 scans and 40 guesses with the bonds half made, and refined the lowest, which it also tried at 24 other places. Another learned potential climbed from 32 copies of the lowest tops. DFT tried 3 of the lowest paths, and a lower one may exist. Moves between sites and conformers are taken to be faster than the step. One calculator jumped between all these structures, which is the likely cause of any warning on its trajectory's energy.", "known_errors": ["Against 15 barriers of small molecules on Ru, Rh, Ir and NiAl, derived from measurements (three are those of functionals that match molecular beams, one of them RPBE), the mean absolute error was 0.41 eV (46% of the mean size) in rev-vdW-DF2, 0.50 (55%) in r²SCAN+rVV10, 0.35 (39%) in optB88-vdW and 0.16 (18%) in RPBE. On average rev-vdW-DF2 put the 7 from the gas 0.56 eV (77%) too low, the 5 splittings on the surface 0.29 eV (31%) too low and the 3 recombinations 0.28 eV (22%) too high. In rev-vdW-DF2, 29 differences between them of over 0.2 eV (0.87 on average) were 58% off, and 86% had the right sign. So rev-vdW-DF2 missed our pass mark (0.2 eV and 25%, with differences under 50% off and 85% right in sign). RPBE met it. Trends between faces are barely tested. No measured case had a halogen, a precursor or a large ligand, or was on Mo or a silicide.", "In all 26 whole reactions that were checked against tabulated enthalpies (of metal halides, carbonyls and RuO₄), all four methods put the way from the gaseous precursor to the film too far uphill, by a mean 1.6 to 1.9 eV a molecule (47% to 57% of the mean size). Their spread doesn't show this error, and how it's shared among the steps is unknown.", "A random 162 steps were searched again on PET-MAD alone, about three times as hard and from another seed. In rev-vdW-DF2 its top was over 0.1 eV lower (about 14% of a typical barrier) in 24, and that much higher in 11. Only 10 of the lower ones were converged saddles that lead to the products, and those were at most 0.5 eV lower.", "As a test of the program alone, VASP made r²SCAN+rVV10 single points on the same structures for 1099 steps of smaller fragments without spin. Its barriers differed from our DFT code's by a mean 0.004 eV (0.6% of their mean size), and by at most 0.03."], "outcome": "The top is a saddle that was converged on DFT's forces, with a negative curvature along its mode. DFT relaxations from its two sides gave the structures before and after it. Those could stop at 0.05 eV/Å, so either may be a shelf and no true minimum.", "top_above_the_reactants_eV": {"rev-vdW-DF2": 0.28, "r²SCAN+rVV10": 0.42, "optB88-vdW": 0.21, "RPBE": 0.36, "range": "0.21 eV, 66% of their mean size (0.21 eV without RPBE)"}, "top_above_the_free_molecule_eV": {"rev-vdW-DF2": -2.14, "r²SCAN+rVV10": -2.16, "optB88-vdW": -2.35, "RPBE": -0.36, "range": "1.99 eV, 114% of their mean size (0.21 eV without RPBE)", "signs": "agree"}, "reaction_energy_eV": {"rev-vdW-DF2": -0.21, "r²SCAN+rVV10": -0.04, "optB88-vdW": -0.25, "RPBE": -0.34, "range": "0.30 eV, 143% of their mean size (0.21 eV without RPBE)", "signs": "agree"}, "rates": {"about": "By transition-state theory, at kT/h over the highest in free energy of the top and the two sides, with no tunnelling, diffusion or count of equivalent paths. Where two fragments meet, a constant is per site, and is to be multiplied by both coverages. The adsorbate's atoms vibrate harmonically on a rigid slab, with imaginary modes and those under 50 cm⁻¹ raised to that, which understates the entropy of what is loosely bound.", "°C": [200, 300, 400], "forward": {"rev-vdW-DF2_zero_point_change_to_the_top_eV": -0.02, "rev-vdW-DF2_prefactor_over_the_top_at_300_°C_per_s": "4.5e+12", "log10_rate_constant_per_s": {"rev-vdW-DF2": [9.9, 10.4, 10.7], "r²SCAN+rVV10": [8.3, 9.1, 9.6], "optB88-vdW": [10.5, 10.9, 11.2], "RPBE": [9.0, 9.6, 10.1], "range": [2.2, 1.8, 1.6], "range_without_RPBE": [2.2, 1.8, 1.6]}}, "backward": {"rev-vdW-DF2_zero_point_change_to_the_top_eV": 0.0, "rev-vdW-DF2_prefactor_over_the_top_at_300_°C_per_s": "6.7e+11", "log10_rate_constant_per_s": {"rev-vdW-DF2": [6.6, 7.5, 8.2], "r²SCAN+rVV10": [6.9, 7.8, 8.4], "optB88-vdW": [6.9, 7.8, 8.4], "RPBE": [4.4, 5.7, 6.6], "range": [2.5, 2.1, 1.8], "range_without_RPBE": [0.3, 0.3, 0.2]}}, "from_the_gas": {"about": "Of an ideal gas that is trapped at every collision, and then either leaves or takes this step, on 15 sites a nm².", "collisions_per_site_and_s_at_10_Pa": [4100.0, 3700.0, 3500.0], "log10_chance_per_collision": {"rev-vdW-DF2": [0.0, 0.0, 0.0], "r²SCAN+rVV10": [0.0, 0.0, 0.0], "optB88-vdW": [0.0, 0.0, 0.0], "RPBE": [-3.2, -3.7, -4.0], "range": [3.2, 3.7, 4.0], "range_without_RPBE": [0.0, 0.0, 0.0]}}}, "in_rev-vdW-DF2": {"apart": {"Al(dmap)I2*": "Al to 2 Al and 1 Cu; O to 1 Al; N to 1 Al; I to 1 Al", "Al(dmap)I*": "Al to 2 Al; O to 1 Al; I to 1 Al", "I*": "I to 2 Al"}, "along_the_path": {"before": {"eV_against_the_top_on_the_structures_mesh": -0.26, "parting_Al1–I22_Å": 2.75, "bonded": "Al to 1 Al; O to 1 Al; N to 1 Al; I to 1 Al"}, "top": {"eV_against_the_top_on_the_structures_mesh": 0.0, "parting_Al1–I22_Å": 3.54, "bonded": "Al to 2 Al; O to 1 Al; N to 1 Al; I to 1 Al"}, "after": {"eV_against_the_top_on_the_structures_mesh": -0.16, "parting_Al1–I22_Å": 4.4, "bonded": "Al to 3 Al and 2 Cu; O to 1 Al; N to 1 Al; I to 1 Al"}}, "at_the_top": {"bonds_to_the_slab_Å": {"Al1–Al(s)": [2.49, 3.04], "O8–Al(s)": [1.89], "N12–Al(s)": [2.13], "I22–Al(s)": [2.67]}, "own_bonds_Å": {"C2–C6": 1.52, "Al1–O8": 1.85, "C6–O8": 1.47, "C6–C9": 1.54, "C9–N12": 1.52, "N12–C13": 1.49, "N12–C17": 1.49, "Al1–I21": 2.55}, "bader_charge_e": -1.48, "bader_charges_e": {"Al1": 1.01, "C2": 0.01, "C6": 0.44, "O8": -1.46, "C9": 0.25, "N12": -1.1, "C13": 0.28, "C17": 0.26, "I21": -0.72, "I22": -0.72}, "work_function_eV": {"clean": 4.1, "with_it": 3.95}, "largest_move_of_a_slab_atom_Å": 0.38, "wavenumbers_cm-1": "89i 21 34 37 39 74 77 86 105 115 153 174 192 210 246 276 286 302 320 333 355 387 411 458 469 549 648 756 808 878 883 937 989 1027 1050 1074 1134 1155 1162 1203 1291 1329 1352 1369 1372 1384 1391 1416 1420 1427 1434 1442 1449 1460 2898 2917 2919 2928 2931 2966 2995 2998 3006 3021 3024 3062", "structure_Å": "Al1 0.00 0.00 1.91; C2 -3.21 1.45 3.26; H3 -2.33 2.09 3.43; H4 -3.77 1.85 2.40; H5 -3.85 1.49 4.16; C6 -2.74 0.03 3.00; H7 -2.09 -0.27 3.85; O8 -1.85 0.01 1.84; C9 -3.78 -1.12 3.00; H10 -3.27 -2.01 2.62; H11 -4.00 -1.30 4.07; N12 -5.14 -1.08 2.33; C13 -6.01 0.00 2.89; H14 -5.67 0.98 2.54; H15 -6.01 -0.05 3.99; H16 -7.03 -0.16 2.52; C17 -5.78 -2.38 2.69; H18 -5.86 -2.48 3.78; H19 -5.18 -3.21 2.29; H20 -6.79 -2.41 2.25; I21 0.70 1.08 4.11; I22 -0.43 -3.41 2.76; Al(s) -2.40 -0.06 0.04; Al(s) 1.31 -1.09 0.10; Al(s) -5.01 -0.95 0.21; Al(s) -0.95 -3.84 0.18"}}, "notes": ["Whatever has over nine atoms other than H is in a wider cell than the rest. Each energy is taken against its own cell's clean slab.", "No barrier was sought between the gas and its adsorbed state."], "run_times": ["a search for a fragment's poses with the learned potential PET-MAD (160 atoms): 2,255 s on 16 vCPUs (Intel Xeon).", "a search for a step's saddles with the learned potential PET-MAD (160 atoms): 3,474 s on 16 vCPUs (Intel Xeon).", "rev-vdW-DF2 search for a saddle and its ends in our DFT code, with the learned potential PET-MAD choosing the steps, 2 runs (160 atoms): 840 to 2,673 s each on 16 vCPUs (Intel Xeon).", "rev-vdW-DF2 relaxation of a slab in our DFT code (138 atoms): 83 s on 16 vCPUs (AMD EPYC).", "rev-vdW-DF2 single point on a slab in our DFT code, with a search for lower electronic states, 2 runs (138 atoms): 58 to 892 s each on 16 vCPUs (AMD EPYC, Intel Xeon).", "r²SCAN+rVV10 single point on a slab in our DFT code, with a search for lower electronic states, 2 runs (138 to 160 atoms): 311 to 431 s each on 16 vCPUs (AMD EPYC).", "optB88-vdW single point on a slab in our DFT code, with a search for lower electronic states, 2 runs (138 to 160 atoms): 129 to 238 s each on 16 vCPUs (AMD EPYC, Intel Xeon).", "RPBE single point on a slab in our DFT code, with a search for lower electronic states, 2 runs (138 to 160 atoms): 166 to 316 s each on 16 vCPUs (Intel Xeon).", "searches for saddles and their ends with a learned potential, and not DFT (160 atoms): 32 s on one shared H100.", "a run of our DFT code that needed more memory (160 atoms): 955 s on 16 vCPUs (Intel Xeon).", "rev-vdW-DF2 single point on a slab in our DFT code, with a search for lower electronic states (160 atoms): 347 s on 32 vCPUs (AMD EPYC).", "rev-vdW-DF2 force constants of an adsorbate by finite differences in our DFT code, 4 runs (160 atoms): 1,219 to 2,011 s each on 16 vCPUs (AMD EPYC, Intel Xeon)."]}